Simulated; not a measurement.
{"formula": "Zr2Nb3Ga4", "space_group": "P2_1/c", "property": "orbital make-up of the electronic states", "method": {"name": "r²SCAN, with Löwdin's projections of the states", "program": "our DFT code", "known_error": "In our tests on 61 crystals, our DFT code and VASP agreed within 0.05 eV on a centre and 1 point on a share nine times in ten, but another choice of orbitals often changes a share by 10 to 60% of itself, and typically moves a centre by 0.1 eV, or by 0.3 for an early metal's d and 0.7 for a metal's p."}, "notes": ["Our DFT code projects the states on free atoms' orbitals, made orthogonal by Löwdin's method, and our own script averages over energy, so counts and shares are approximate.", "A shell's centre is the mean energy of the middle 80% of its filled states, over all its element's atoms, and its marks are the means around their 10% and 90% points. Its count includes its share of the bonds, so a formally empty shell has one too.", "Energies are from the Fermi level, and states are counted down to −17 eV. A shell may have gaps between its marks, so its centre is a mean and needn't be a level. Weight in a distant band can pull a mark far out, and the centre too.", "Densities of states are of both spins, and are converged to about 5%, except beside narrow peaks and in dips. Those at the Fermi level are averaged over about 0.1 eV, so beside a steep edge they take in its tail.", "The rest of the states lies in shells that aren't named, such as most elements' outer s, or in no orbital, as between the atoms. Most metals' empty p shells aren't projected on, so their neighbours' counts and shares take in part of that weight."], "structure": {"cell": {"a": 7.059, "b": 7.049, "c": 6.868, "beta": 109.79}, "sites": [["Zr", "4e", 0.3108, 0.1676, 0.4344], ["Nb", "2a", 0, 0, 0], ["Nb", "4e", 0.2452, 0.6857, 0.2556], ["Ga", "4e", 0.0183, 0.1272, 0.6331], ["Ga", "4e", 0.4251, 0.5327, 0.6454]], "relaxed_in": "r²SCAN", "starting_structure": "a calculated one from the Alexandria database"}, "values": {"filled_shells": {"Zr 4d": {"electrons_per_atom": 3.0, "centre_eV": -1.55, "lower_mark_eV": -5.1, "upper_mark_eV": -0.4}, "Nb 4d": {"electrons_per_atom": 4.3, "centre_eV": -1.69, "lower_mark_eV": -4.9, "upper_mark_eV": -0.4}, "Ga 4s": {"electrons_per_atom": 1.0, "centre_eV": -6.63, "lower_mark_eV": -8.4, "upper_mark_eV": -3.6}, "Ga 4p": {"electrons_per_atom": 2.3, "centre_eV": -2.29, "lower_mark_eV": -5.6, "upper_mark_eV": -0.8}}, "states_at_the_fermi_level_per_eV_per_atom": 0.54, "mean_states_per_eV_per_atom_in_ranges_from_the_fermi_level": {"−1.5 to 0 eV": 0.99, "−0.3 to 0 eV": 0.5, "0 to 0.3 eV": 0.51, "0 to 1.5 eV": 0.37}, "shares_at_the_fermi_level_percent": {"Nb 4d": 53, "Zr 4d": 32, "Ga 4p": 11, "Ga 4s": 1, "the rest": 3}, "states_at_the_fermi_level_per_eV_per_atom_of_its_element": {"Zr 4d": 0.77, "Nb 4d": 0.87, "Ga 4s": 0.01, "Ga 4p": 0.13}}, "ground_state": {"method": "r²SCAN", "program": "our DFT code", "energy_above_hull_meV_per_atom": 0, "magnetic_order": "none"}, "notes_on_the_results": {"notes": ["Within 1.5 eV of the Fermi level the density of states, per eV and atom and averaged over about 0.1 eV, is highest (1.28) at the lower end of that range. Within 1.5 eV of the Fermi level it is lowest (0.18) at +0.85 eV."]}, "run_times": {"this_property": ["Our DFT code, r²SCAN single point with density of states (18 atoms, 180 k-points, 10×10×10 k-mesh for the density of states): 98 s on 16 vCPUs (AMD EPYC)."]}}